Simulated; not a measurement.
{"material": "amorphous Ge₁₇Te₆₃Se₂₀", "nominal_atomic_percent": {"Ge": 17.0, "Se": 20.0, "Te": 63.0}, "how_its_cells_were_made": "A learned potential (a NEP) cooled 6 melts of about 100 atoms (starting temperature 1200 K) at 0.7 K/ps, under 0.3 GPa, and another, PET-MAD, annealed them. VASP, in r²SCAN+rVV10 without spin, then relaxed each glass's atoms and volume at 0 K. The melts were cooled under a load, which was chosen to bring six trial glasses near their measured densities. So fast a quench leaves more disorder than a real glass has, and the composition may really crystallise or unmix.", "cell": "Number 2 of 6. One cell's values scatter about the glass's.", "atoms_in_the_cell": {"Ge": 17, "Se": 20, "Te": 63}, "structure": {"method": "A learned potential's quench, last relaxed in r²SCAN+rVV10 by our DFT code.", "cubic_cell_side_angstrom": 15.187, "positions_angstrom": {"Ge": [[7.71, 9.64, 3.05], [7.48, 14.19, 10.39], [7.61, 7.01, 7.56], [10.02, 10.08, 8.22], [8.02, 1.93, 12.64], [14.14, 4.08, 6.96], [5.21, 11.73, 1.78], [11.47, 1.88, 8.41], [14.65, 13.56, 3.41], [10.5, 13.56, 8.34], [2.52, 12.34, 4.29], [11.55, 13.54, 1.96], [5.55, 6.98, 4.59], [2.44, 11.56, 12.24], [10.37, 1.51, 0.19], [4.63, 14.14, 13.98], [13.51, 14.79, 10.35]], "Se": [[8.7, 7.63, 13.17], [2.9, 9.42, 13.39], [12.33, 0.31, 0.82], [0.28, 11.87, 4.87], [12.43, 13.72, 4.2], [7.28, 1.38, 10.45], [9.68, 0.48, 7.59], [11.23, 7.96, 3.48], [9.6, 13.05, 10.51], [7.54, 7.62, 9.9], [11.85, 1.27, 10.69], [2.46, 13.18, 13.98], [2.9, 14.71, 4.56], [14.77, 13.01, 1.1], [7.72, 7.34, 3.65], [2.82, 11.46, 2.15], [12.91, 13.5, 8.38], [8.69, 2.35, 1.67], [9.98, 11.93, 6.69], [5.75, 8.18, 6.66]], "Te": [[2.68, 2.54, 6.3], [9.03, 15.08, 13.83], [2.14, 4.81, 10.28], [11.86, 8.27, 11.17], [14.25, 8.07, 13.65], [10.01, 7.86, 6.87], [9.24, 14.9, 4.56], [14.76, 8.09, 1.2], [3.75, 1.37, 13.36], [0.05, 4.85, 0.86], [13.66, 1.51, 6.97], [13.51, 13.44, 12.6], [3.57, 8.13, 3.38], [11.6, 2.52, 4.48], [6.55, 0.51, 4.47], [7.86, 10.18, 9.65], [1.9, 9.2, 9.66], [14.96, 7.59, 4.92], [2.24, 5.29, 13.1], [9.37, 4.15, 12.63], [6.43, 4.67, 10.57], [6.29, 12.78, 12.38], [5.46, 5.51, 13.23], [2.11, 0.98, 0.9], [11.61, 3.35, 14.05], [6.0, 2.76, 14.28], [12.76, 11.38, 1.11], [5.49, 14.35, 1.23], [13.82, 8.87, 7.11], [9.97, 4.17, 2.86], [10.22, 10.34, 3.27], [14.93, 7.4, 9.21], [15.16, 2.17, 14.95], [8.99, 13.34, 2.22], [11.88, 7.65, 1.03], [1.46, 4.85, 7.05], [4.69, 6.47, 0.93], [13.04, 4.88, 9.22], [1.29, 4.39, 3.23], [4.37, 8.1, 9.76], [5.78, 0.83, 7.07], [6.41, 13.47, 8.11], [4.05, 11.59, 6.27], [3.96, 12.38, 10.23], [0.8, 0.69, 3.62], [7.27, 4.46, 7.27], [1.83, 15.17, 7.77], [8.63, 7.26, 0.51], [13.19, 4.86, 4.62], [10.25, 9.63, 12.95], [5.68, 4.38, 4.68], [15.03, 11.33, 11.69], [10.51, 4.28, 8.22], [5.11, 8.63, 12.52], [14.59, 5.45, 12.83], [6.35, 11.62, 4.19], [2.18, 8.75, 5.73], [1.9, 12.22, 8.2], [0.85, 0.35, 10.3], [4.2, 3.08, 10.03], [6.83, 9.7, 0.58], [4.01, 4.16, 2.17], [12.22, 10.49, 9.62]]}}, "density": {"method": "The volume that VASP's r²SCAN+rVV10 gave after the learned potential's quench.", "known_error": "It was about 4% under the measured density in 32 chalcogenide glasses and films.", "g_per_cm3": 5.15}, "thermal_conductivity": {"method": "Calculated by the harmonic theory of Allen and Feldman, in r²SCAN+rVV10 without spin, by our plane-wave PAW DFT code. That relaxed the cell's atoms again at its volume, to 0.003 eV/Å, and found its force constants by perturbation theory, at 300 eV and Γ. They were interpolated to 4×4×4 wavevectors. The long-ranged forces of the Born charges are left out in this cell, where the filled and empty levels at that k-point, which may be a defect's, lie within 0.5 eV, and the levels there are smeared by 0.05 eV. A mode's diffusivity sums its couplings to the others by the heat flux, and we gave that sum's delta function a Gaussian's standard deviation of 0.29 meV, which is four spacings of the lower half of the modes. The modes have Bose–Einstein statistics, and the structure is frozen at every temperature. Anharmonicity, the long free paths of sound waves, any electrons' heat and a film's interfaces are left out.", "known_error": "It usually reads low, and it failed its check on changes. For about 35 chalcogenide glasses and films at room temperature, it gave a median of about 0.75 of the measured value, and 0.6 to 1.15 for eight in ten. Most bulk selenides read about 0.7, as did Ge₂Sb₂Te₅, the best-measured film, while one laboratory's films and two Te-rich glasses mostly read high. It followed the changes among bulk Ge–Ga–Se glasses, but among like tellurides it did worse than assuming none. Other temperatures are unchecked, and many such glasses soften or crystallise below 600 K.", "at_300_k_w_per_m_k": 0.122, "along_x_y_and_z_at_300_k_w_per_m_k": [0.127, 0.118, 0.12], "by_temperature_w_per_m_k": {"100 K": 0.116, "150 K": 0.119, "200 K": 0.121, "250 K": 0.121, "300 K": 0.122, "400 K": 0.122, "500 K": 0.122, "600 K": 0.122}}, "run_times": ["r²SCAN+rVV10 relaxation, perturbation theory and Allen–Feldman sums in our DFT code (100 atoms): 3,593 s on 16 vCPUs (AMD EPYC)."]}